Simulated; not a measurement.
{"formula": "BaCuScTe3", "space_group": "Cmcm", "property": "refractive index and optical absorption", "method": {"name": "r²SCAN+rVV10 by independent particles, moved to HSE06's gap, without excitons, local fields, phonons or spin–orbit coupling", "program": "dft", "known_error": "In our tests on 54 crystals with direct gaps over 1.2 eV, it missed the refractive index measured below the gap by 3% on average, while Abbe numbers were about a quarter too high, and absorption near the edge was often only half the measured."}, "notes": ["If p, d or f levels of Te form a band edge, spin–orbit coupling mixes them, which can brighten a weak or forbidden transition, though not one that parity forbids, and can shrink the spread between polarisations.", "The onsets share the error of HSE06's gap. In our tests on 80 compounds of Cu or Ag, HSE06 missed the measured gap by 0.35 eV on average, and was usually too narrow.", "The remaining notes are on the crystal's structure and ground state.", "r²SCAN+rVV10 puts Cu's and Ag's filled d levels too high, so such a compound's gap is typically 0.6 to 1.1 eV too narrow, and can close.", "With spin–orbit coupling a gap in r²SCAN+rVV10 is usually too narrow, so it needn't be nearer the real one than the gap without."], "caution": "Some of these results are doubtful; see the notes after them.", "structure": {"cell": {"a": 4.317, "b": 14.662, "c": 10.981}, "sites": [["Ba", "4c", 0, 0.2485, 0.25], ["Cu", "4c", 0, 0.5344, 0.25], ["Sc", "4a", 0, 0, 0], ["Te", "4c", 0, 0.9328, 0.25], ["Te", "8f", 0, 0.3672, 0.5523]], "relaxed_in": "r²SCAN+rVV10", "starting_structure": "a calculated one, made by putting other elements into a structure from the Materials Project or the Crystallography Open Database and relaxing it with the learned potential PET-OMat"}, "values": {"refractive_index_at_long_wavelengths": 3.0, "electronic_permittivity": 9.03, "refractive_index_at_589_nm": 3.67, "refractive_index_at_589_nm_by_polarisation": {"along a": 3.63, "along b": 3.26, "along c": 4.07}, "birefringence_at_long_wavelengths": 0.2, "birefringence_at_589_nm": 0.803, "abbe_number": null, "onset_of_direct_absorption_at_1_per_μm_eV": 1.28, "onset_above_band_gap_eV": 0.42, "onset_of_direct_absorption_at_10_per_μm_eV": 2.2, "direct_absorption_at_589_nm_per_μm": 7.2, "efficiency_of_an_ideal_solar_cell_0.5_μm_thick_by_direct_absorption_percent": 16.6}, "ground_state": {"method": "r²SCAN+rVV10", "program": "dft", "energy_above_hull_meV_per_atom": 0, "magnetic_order": "none"}, "notes_on_the_results": {"notes": ["Every transition is moved up by 0.51 eV, which makes the least direct gap 1.26 eV, as in HSE06. The band gap in HSE06 is 0.85 eV, and without phonons nothing is absorbed between the two.", "The transition across r²SCAN+rVV10's least direct gap, at Γ, is weak: its Kane energy 2|p|²/m is 0.31 eV, as a mean over polarisations (0.94 along a, 0.00 along b and 0.00 along c). The first transition at that point whose mean Kane energy is 1 eV or more lies 1.31 eV higher.", "Some polarisation reaches 1 per μm at 1.26 eV, and at 1.86 eV all of them do, a spread of 0.60 eV. By axis, it is first reached at 1.26 eV along a, 1.59 eV along b and 1.86 eV along c.", "Up to 8 eV, the mean ε₂, smoothed by 0.1 eV, has peaks of 11 at 3.0 eV and 10 at 4.6 eV.", "Light of 589 nm lies above the direct gap, so the index there is the real part of a complex one, which we haven't tested and which can change fast with the wavelength. The mean index rises by 0.4085 from 656 to 486 nm, for an Abbe number of 6.5, which doesn't count, since the crystal absorbs at or near those wavelengths.", "Sunlight (AM1.5G) offers 52.3 mA/cm² above the band gap of 0.85 eV, of which a film 500 nm thick on a mirror, with no reflection at its front, absorbs 32.4 by direct transitions. With only the radiative loss of a perfect absorber with that gap, a film's efficiency would be 16.6%. With so indirect a gap a real film also absorbs with a phonon's help, as silicon does, and could be far more efficient.", "Spin–orbit coupling, which is left out, narrows the least direct gap by 0.25 eV, and may move the onsets by as much. The absorption at 589 nm could then be much stronger."]}, "run_times": {"this_property": ["HSE06 single point with band energies (12 atoms, 60 k-points, bands at 2 k-points): 41 s on 16 vCPUs (AMD EPYC).", "HSE06 single point (12 atoms, 60 k-points): 27 s on 16 vCPUs (AMD EPYC).", "r²SCAN+rVV10 single point with independent-particle optics (12 atoms, 120 k-points, 60-point k-mesh for the optics, 170 bands, k·p interpolation between the k-points): 1.9 min on 4 vCPUs (AMD EPYC).", "r²SCAN+rVV10 single point with independent-particle optics (12 atoms, 120 k-points, 1 k-point for the optics, 40 empty bands): 48 s on 4 vCPUs (AMD EPYC).", "Together these used 29 vCPU-minutes."]}}